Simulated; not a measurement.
{"formula": "KAu", "space_group": "Pm-3m", "property": "optical response and colour of a metal", "method": {"name": "r²SCAN", "program": "dft", "known_error": "In our tests on 21 metals, its reflectance near 633 nm missed the measured one by 4 percentage points in the median, but by 19 to 28 in copper, TiN and AuAl₂, and in an earlier test by 38 in VN."}, "notes": ["The spectrum is that of independent particles, without local fields or spin–orbit coupling. The free electrons' damping isn't calculated, but taken as 0.1 eV. The transitions between bands are smeared by 0.1 eV, and their lifetimes, which would smooth peaks and dips, are left out.", "A reflectance is a flat surface's at normal incidence, and the colour is that of its mirror reflection in daylight. They and ε are means over polarisations. The film is free-standing and has that mean ε, and the sunlight is AM1.5G. The sphere is far smaller than the wavelength, and a value for a range is a mean over photon energy.", "r²SCAN puts the filled d bands of Au too high, so any transitions from them begin too low, in a true metal by some tenths of an eV."], "caution": "Some of these results are doubtful; see the notes after them.", "structure": {"cell": {"a": 3.925}, "sites": [["K", "1a", 0, 0, 0], ["Au", "1b", 0.5, 0.5, 0.5]], "relaxed_in": "r²SCAN", "starting_structure": "a calculated one, made by putting other elements into a structure from the Materials Project or the Crystallography Open Database and relaxing it with the learned potential PET-OMat"}, "values": {"unscreened_plasma_energy_of_free_electrons_eV": null, "lowest_plasmon_eV": null, "interband_onset_eV": 1.95, "reflectance_percent": {"450 nm": 36, "550 nm": 34, "633 nm": 31, "650 nm": 30}, "permittivity_at_633_nm": {"ε1": 12, "ε2": 1.1}, "interband_ε2": {"0.5 eV": 0.0, "0.75 eV": 0.0, "1 eV": 0.0, "1.25 eV": 0.0, "1.5 eV": 0.0, "2 eV": 1.5, "3 eV": 11, "5 eV": 3.8}, "colour_CIELAB": {"L*": 65, "a*": -1, "b*": -3, "C*": 4}, "sunlight_absorbed_by_an_opaque_piece_percent": 71, "daylight_through_a_10_nm_film_percent": 52, "absorption_of_a_small_sphere_in_water_um2_per_um3": {"400 to 700 nm": 5.9, "700 to 1350 nm": 0.02}, "mean_interband_ε2_from_800_to_2500_nm": 0.0}, "ground_state": {"method": "r²SCAN", "program": "dft", "energy_above_hull_meV_per_atom": 32, "magnetic_order": "none"}, "notes_on_the_results": {"notes": ["In this method it is a semimetal, whose few free carriers depend on how the Fermi level is smeared. Their plasma energy comes out about 0.5 eV, which is too rough to count as a value, and the plasmon gets none either.", "Up to 8 eV, the mean ε₂ of the transitions between bands has local peaks of 17 at 3.3 eV and 5.0 at 4.8 eV. It first reaches 1 at 1.95 eV.", "Between 0.5 and 5 eV, a small sphere of it in water absorbs with its most prominent peak at 4.25 eV, where its cross-section for each volume is 85 μm² per μm³ and ε is −1.4 + 4.3i. The sphere's plasmon needs ε₁ near −3.5 and a small ε₂.", "The remaining notes are on the crystal's structure and ground state.", "The crystal lies 32 meV per atom above another structure of this formula, one from Alexandria in space group Cmcm.", "The ground state's bands, in r²SCAN, touch or overlap only slightly, and that functional can close a real gap."]}, "run_times": {"this_property": ["r²SCAN single point with independent-particle optics (2 atoms, 11×11×11 k-mesh, 32 bands, k·p interpolation between the k-points): 6 s on 4 vCPUs (AMD EPYC)."]}}